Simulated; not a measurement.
{"formula": "Sc2MgAu", "space_group": "P4/mmm", "property": "Mössbauer parameters", "of": {"nucleus": "197Au"}, "method": {"name": "r²SCAN", "program": "dft", "known_error": "Those of linear gold(I) were 11 to 38% too small, and those of square-planar gold(III) up to 1.9 mm/s off, most of all where the measured one is near zero."}, "notes": ["Spin–orbit coupling is left out, which can move the gradients at and beside Au. In our tests it moved some heavy elements' by next to nothing, and Bi's in Bi₂Se₃ by over half.", "The line was fitted to shifts from −1.47 to +2.45 mm/s, so one outside that range may be further off."], "values": {"sites": {"Au": {"isomer_shift_mm_per_s": null, "quadrupole_splitting_mm_per_s": 2.16, "Vzz_1e21_V_per_m2": 20.3, "asymmetry": 0, "Vzz_axis": "along c"}}}, "structure": {"cell": {"a": 4.765, "c": 3.584}, "sites": [["Sc", "2e", 0, 0.5, 0.5], ["Mg", "1a", 0, 0, 0], ["Au", "1c", 0.5, 0.5, 0]], "relaxed_in": "r²SCAN", "starting_structure": "a calculated one from the Alexandria database"}, "ground_state": {"method": "r²SCAN", "program": "dft", "energy_above_hull_meV_per_atom": 66, "magnetic_order": "none"}, "notes_on_the_results": {"notes": ["The parameters are for atoms at rest. Velocities are for the γ ray of 77.3 keV. The splitting has the sign of eQVzz, for the ground level's tabulated quadrupole moment Q of +547 mb (Stone, IAEA, INDC(NDS)-0833, 2021).", "At Au the isomer shift comes out as +5.09 mm/s.", "By Löwdin's projections in the DFT code, Au's d orbitals hold 9.58 electrons, and dxy + dx²−y² − (dxz + dyz)/2 − dz² is −0.01, with z along the axis of Vzz. These counts move charge from anions to cations, so they compare only between sites with like neighbours, and to about 0.03 electron. A positive imbalance makes Vzz more positive, but uneven p orbitals, which aren't counted, often outweigh it.", "The isomer shift is against a source in Pt, from the density at the nucleus by a straight line that is fitted to the measured shifts of 12 sites. It misses those by nearly a fifth of their range, so the shift isn't given as a value."]}, "run_times": {"this_property": ["r²SCAN single point with electric field gradients (4 atoms, 12,138 k-points): 58 s on 4 vCPUs (Intel Xeon).", "r²SCAN single point with electric field gradients on a coarser k-mesh as a check (4 atoms, 4,608 k-points): 30 s on 4 vCPUs (Intel Xeon).", "r²SCAN single point (4 atoms, 2,548 k-points): 26 s on 4 vCPUs (Intel Xeon).", "Together these used 7.6 vCPU-minutes."]}}